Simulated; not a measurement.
{"formula": "Zn2OS", "space_group": "I-42d", "property": "point defect", "of": {"defect": "O vacancy"}, "method": {"name": "HSE06 supercell at one k-point, with the atoms held where r²SCAN left them after a search in PBEsol, and corrected for its size", "program": "VASP 6.6.1, with our DFT code for the band gap and the permittivities, and pydefect 0.10.1 for the correction", "known_error": "Seven anion vacancies' levels were 0.5 eV from measured ones on average."}, "notes": ["Charges from +2 to 0 were calculated, in a supercell of 64 atoms whose images lie 9.9 Å apart. There, at one mean-value k-point, away from Γ, VASP relaxed seven defect structures with PBEsol, and then, with r²SCAN, the best at each charge that the defect held. A relaxation stops, often at its first step in the second functional, once it is predicted to gain under 4 meV more in the first or 8 meV in the second, and that gain is counted. One that runs out of steps may have up to 50 meV left. The size correction (after Kumagai and Oba) uses a static permittivity of 9.4 to 9.7 by axis.", "The remaining notes are on the crystal's structure and ground state.", "The gap of an oxide of Zn, Cd, In or tetravalent Sn in r²SCAN is often half the real one."], "caution": "Some of these results are doubtful; see the notes after them.", "structure": {"cell": {"a": 4.958, "c": 9.901}, "sites": [["Zn", "8d", 0.1943, 0.25, 0.125], ["O", "4a", 0, 0, 0], ["S", "4b", 0, 0, 0.5]], "relaxed_in": "r²SCAN", "starting_structure": "a calculated one from the Open Quantum Materials Database"}, "values": {"host_band_gap_eV": 2.56, "stable_charges": [2, 0], "further_charges_may_be_stable": true, "transition_levels": [{"charges": "+2/0", "above_valence_band_eV": 1.36, "below_conduction_band_eV": 1.2}]}, "ground_state": {"method": "r²SCAN", "program": "our DFT code", "energy_above_hull_meV_per_atom": 65, "magnetic_order": "none"}, "notes_on_the_results": {"notes": ["VASP then ran HSE06 on three of the defect's structures and on the perfect cell, with the atoms held. Those are the states that were stable in r²SCAN or might become so, and the hybrid hasn't tested any other charge. The valence-band top is the perfect cell's highest level, moved by r²SCAN's step from its k-point to the true top, and the gap of 2.6 eV is HSE06's by our DFT code.", "As the Fermi level rises through the gap, the defect's charge goes from +2 to 0. (+2/0) lies 1.36 eV above the valence-band top and 1.20 eV below the conduction-band bottom. It takes more than one electron at once (negative U), and there the charge +1 lies 0.34 eV higher. No negative state was found to be stable in the gap.", "Counting from the valence-band top, the study from r²SCAN's energies, in the same gap, has (+2/0) at 1.38 eV.", "At a charge of +2, its 4 nearest Zn (at first 2.00 Å away) move about 0.6 Å outwards. At a charge of 0, its 4 nearest Zn (at first 2.00 Å away) move about 0.2 Å inwards.", "No run was made at a negative charge, since the search stops where PBEsol shows no level of the defect's own for more electrons, so such a state isn't ruled out.", "HSE06 often makes so wide a gap too narrow, by a few tenths of an eV or, in the widest, by over 2 eV, so levels may lie further from one edge or both than is given, and one just inside the true gap may be missed."]}, "run_times": {"this_property": ["Our DFT code, r²SCAN single point (8 atoms, 75 k-points): 6 s on 4 vCPUs (Intel Xeon).", "Our DFT code, HSE06 single point with band energies (8 atoms, 75 k-points, bands at 1 k-point): 17 s on 16 vCPUs (AMD EPYC).", "Our DFT code, r²SCAN single point with band energies (8 atoms, 147 k-points, bands at 4 k-points): 8 s on 4 vCPUs (AMD EPYC).", "Our DFT code, r²SCAN DFPT Γ-point phonons, permittivity and Born charges with their ground state (8 atoms, 128 k-points, 432-point k-mesh for the density and further k-points of its own for the field's response): 28 s on 16 vCPUs (AMD EPYC).", "pydefect, finite-size charge corrections, 8 runs: 2 to 3 s each on 4 vCPUs, summing to 18 s.", "Its runs, timed or not, include those on the perfect crystal, and the semilocal search for the defect's structures."]}}